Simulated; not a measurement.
{"formula": "SrCaAl4O8", "space_group": "Imm2", "property": "infrared spectrum", "method": {"name": "r²SCAN, from the harmonic vibrations at Γ and the Born charges", "program": "dft", "known_error": "In our tests of r²SCAN on 200 measured infrared and Raman lines of 41 crystals, half of the frequencies were within 1.6% and nine in ten within 7%, soft ones worst, but no intensity was compared with a measurement."}, "notes": ["By symmetry, the optical modes are 8A2, seen in Raman spectra alone; and 11A1 + 10B1 + 10B2, seen in both Raman and infrared spectra.", "Only a few kinds of bond are examined in naming a mode's motion, so it may also stretch others.", "The lines are at their harmonic, transverse frequencies. Stability away from Γ wasn't calculated. Intensities are areas, averaged over directions and for a mole of the formula as it's written. A relative one has the largest as 100, and is null where symmetry forbids the line. Brackets give the direction of the field that is absorbed. Only the main shares of the kinetic energy are given.", "The remaining notes are on the crystal's structure and ground state.", "The gap in r²SCAN is typically 20 to 30% too narrow, by our tests."], "values": {"infrared_active_lines": 31, "strongest_line_cm-1": 786, "its_intensity_km_per_mol": 1340, "total_intensity_km_per_mol": 8557, "highest_polar_longitudinal_frequency_cm-1": 975, "lines": [{"frequency_cm-1": 88, "symmetry": "B2 (∥ b)", "relative_intensity": 10, "raman_active": true, "kinetic_energy": "Sr 67%, O 20%"}, {"frequency_cm-1": 104, "symmetry": "A1 (∥ c)", "relative_intensity": 7, "raman_active": true, "kinetic_energy": "Sr 75%"}, {"frequency_cm-1": 107, "symmetry": "B1 (∥ a)", "relative_intensity": 17, "raman_active": true, "kinetic_energy": "Sr 71%, O 19%"}, {"frequency_cm-1": 160, "symmetry": "B1 (∥ a)", "relative_intensity": 7, "raman_active": true, "kinetic_energy": "Ca 50%, O 44%"}, {"frequency_cm-1": 167, "symmetry": "A1 (∥ c)", "relative_intensity": 10, "raman_active": true, "kinetic_energy": "O 70%, Ca 23%"}, {"frequency_cm-1": 174, "symmetry": "B2 (∥ b)", "relative_intensity": 2, "raman_active": true, "kinetic_energy": "O 79%"}, {"frequency_cm-1": 205, "symmetry": "B2 (∥ b)", "relative_intensity": 21, "raman_active": true, "kinetic_energy": "O 53%, Ca 42%"}, {"frequency_cm-1": 220, "symmetry": "A2", "relative_intensity": null, "raman_active": true, "kinetic_energy": "Al 55%, O 45%"}, {"frequency_cm-1": 231, "symmetry": "A1 (∥ c)", "relative_intensity": 10, "raman_active": true, "kinetic_energy": "O 67%, Ca 29%"}, {"frequency_cm-1": 235, "symmetry": "B1 (∥ a)", "relative_intensity": 10, "raman_active": true, "kinetic_energy": "O 62%, Ca 25%"}, {"frequency_cm-1": 245, "symmetry": "A2", "relative_intensity": null, "raman_active": true, "kinetic_energy": "O 71%, Al 29%"}, {"frequency_cm-1": 270, "symmetry": "A2", "relative_intensity": null, "raman_active": true, "kinetic_energy": "Al 51%, O 49%"}, {"frequency_cm-1": 270, "symmetry": "B2 (∥ b)", "relative_intensity": 0, "raman_active": true, "kinetic_energy": "O 46%, Ca 34%, Al 20%"}, {"frequency_cm-1": 289, "symmetry": "A1 (∥ c)", "relative_intensity": 4, "raman_active": true, "kinetic_energy": "O 61%, Ca 32%"}, {"frequency_cm-1": 322, "symmetry": "B1 (∥ a)", "relative_intensity": 3, "raman_active": true, "kinetic_energy": "O 57%, Al 33%"}, {"frequency_cm-1": 325, "symmetry": "A2", "relative_intensity": null, "raman_active": true, "kinetic_energy": "Al 60%, O 40%"}, {"frequency_cm-1": 360, "symmetry": "A1 (∥ c)", "relative_intensity": 5, "raman_active": true, "kinetic_energy": "O 81%, Al 18%"}, {"frequency_cm-1": 372, "symmetry": "B2 (∥ b)", "relative_intensity": 3, "raman_active": true, "kinetic_energy": "O 71%, Al 29%"}, {"frequency_cm-1": 379, "symmetry": "A1 (∥ c)", "relative_intensity": 4, "raman_active": true, "kinetic_energy": "O 80%, Al 19%"}, {"frequency_cm-1": 383, "symmetry": "B1 (∥ a)", "relative_intensity": 2, "raman_active": true, "kinetic_energy": "O 72%, Al 22%"}, {"frequency_cm-1": 450, "symmetry": "B1 (∥ a)", "relative_intensity": 35, "raman_active": true, "kinetic_energy": "O 54%, Al 45%"}, {"frequency_cm-1": 460, "symmetry": "B2 (∥ b)", "relative_intensity": 30, "raman_active": true, "kinetic_energy": "O 63%, Al 34%"}, {"frequency_cm-1": 472, "symmetry": "A1 (∥ c)", "relative_intensity": 20, "raman_active": true, "kinetic_energy": "O 65%, Al 35%"}, {"frequency_cm-1": 502, "symmetry": "A1 (∥ c)", "relative_intensity": 0, "raman_active": true, "kinetic_energy": "O 79%, Al 21%"}, {"frequency_cm-1": 551, "symmetry": "A2", "relative_intensity": null, "raman_active": true, "kinetic_energy": "O 75%, Al 25%", "motion": "stretches Al–O"}, {"frequency_cm-1": 586, "symmetry": "B2 (∥ b)", "relative_intensity": 0, "raman_active": true, "kinetic_energy": "Al 60%, O 40%"}, {"frequency_cm-1": 624, "symmetry": "A1 (∥ c)", "relative_intensity": 43, "raman_active": true, "kinetic_energy": "Al 64%, O 36%", "motion": "stretches Al–O"}, {"frequency_cm-1": 634, "symmetry": "B1 (∥ a)", "relative_intensity": 30, "raman_active": true, "kinetic_energy": "O 59%, Al 41%", "motion": "stretches Al–O"}, {"frequency_cm-1": 673, "symmetry": "B2 (∥ b)", "relative_intensity": 34, "raman_active": true, "kinetic_energy": "Al 57%, O 43%", "motion": "stretches Al–O"}, {"frequency_cm-1": 684, "symmetry": "A1 (∥ c)", "relative_intensity": 41, "raman_active": true, "kinetic_energy": "Al 58%, O 42%", "motion": "stretches Al–O"}, {"frequency_cm-1": 691, "symmetry": "B1 (∥ a)", "relative_intensity": 7, "raman_active": true, "kinetic_energy": "Al 53%, O 47%", "motion": "stretches Al–O"}, {"frequency_cm-1": 782, "symmetry": "B2 (∥ b)", "relative_intensity": 17, "raman_active": true, "kinetic_energy": "O 79%, Al 21%", "motion": "stretches Al–O"}, {"frequency_cm-1": 785, "symmetry": "A2", "relative_intensity": null, "raman_active": true, "kinetic_energy": "O 72%, Al 28%", "motion": "stretches Al–O"}, {"frequency_cm-1": 786, "symmetry": "B2 (∥ b)", "relative_intensity": 100, "raman_active": true, "kinetic_energy": "O 71%, Al 29%", "motion": "stretches Al–O"}, {"frequency_cm-1": 801, "symmetry": "A1 (∥ c)", "relative_intensity": 74, "raman_active": true, "kinetic_energy": "O 71%, Al 29%", "motion": "stretches Al–O"}, {"frequency_cm-1": 801, "symmetry": "A2", "relative_intensity": null, "raman_active": true, "kinetic_energy": "O 67%, Al 33%", "motion": "stretches Al–O"}, {"frequency_cm-1": 802, "symmetry": "B1 (∥ a)", "relative_intensity": 29, "raman_active": true, "kinetic_energy": "O 68%, Al 32%", "motion": "stretches Al–O"}, {"frequency_cm-1": 906, "symmetry": "B1 (∥ a)", "relative_intensity": 63, "raman_active": true, "kinetic_energy": "O 81%, Al 19%", "motion": "stretches Al–O"}, {"frequency_cm-1": 916, "symmetry": "A2", "relative_intensity": null, "raman_active": true, "kinetic_energy": "O 81%, Al 19%", "motion": "stretches Al–O"}]}, "structure": {"cell": {"a": 7.99, "b": 8.928, "c": 4.985}, "sites": [["Sr", "2a", 0, 0, 0], ["Ca", "2b", 0, 0.5, 0.4485], ["Al", "8e", 0.2084, 0.3336, 0.9738], ["O", "4c", 0.1969, 0, 0.5865], ["O", "4d", 0, 0.3309, 0.0776], ["O", "8e", 0.2127, 0.3308, 0.6204]], "relaxed_in": "r²SCAN", "starting_structure": "a calculated one, made by putting other elements into a structure from the Materials Project or the Crystallography Open Database and relaxing it with the learned potential PET-OMat"}, "ground_state": {"method": "r²SCAN", "program": "dft", "energy_above_hull_meV_per_atom": 7, "magnetic_order": "none"}, "notes_on_the_results": {"notes": ["The Born charges, as means over directions and each element's atoms, are 2.52 for Sr, 2.38 for Ca, 2.50 for Al and −1.86 for O. A line's dipole needn't follow from the mean Born charges, since their principal values run from −2.38 to −1.46 for O."]}, "run_times": {"this_property": ["r²SCAN DFPT Γ-point phonons, permittivity and Born charges with their ground state (14 atoms, 72 k-points, further k-points of its own for the field's response): 14 s on 16 vCPUs (AMD EPYC)."]}}